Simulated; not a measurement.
{"material": "AlN with Ca on 16.7% of the cation sites and Ta on 8.33% of the cation sites, stress-free", "series": ["AlN with 8 X on cation sites and 4 Ta on cation sites, in a cell of 48 formula units, stress-free: the element X changes", "AlN with 8 Ca on cation sites and 4 X on cation sites, in a cell of 48 formula units, stress-free: the element X changes", "AlN with 2n Ca on cation sites and n Ta on cation sites, in a cell of 48 formula units, stress-free: the number n changes"], "method": "Plane-wave PAW DFT in our DFT code, with static nuclei, in a neutral periodic cell of 48 formula units, Al36Ca8Ta4N48. Structures were searched with the learned potential PET-MAD, which also proposed the steps, and relaxed on r²SCAN+rVV10's forces at the k-point (¼, ¼, ¼). Values in r²SCAN, PBEsol and LDA are each relaxed again in that functional, on its own lattice, and HSE06's are single points on the r²SCAN+rVV10 structures. Energies, gaps and charges are taken on four k-points that include Γ, after a search for lower electronic states, which also tries spin in the main method, and in the others if the gap is narrow. A gap is between the last filled and the first empty level there, a defect's included. The smooth cutoff is centred at 570 eV, or 510 eV in HSE06. The cell's size and c/a are free, and it keeps its hexagonal shape. The cations are in one fixed quasi-random arrangement. Coordinations are Hoppe's effective ones, with their weighted bond lengths. The dopants' and vacancies' sites aren't searched again in the reversed state, so it can differ in energy. Uniform reversal is a climbing elastic band on which the columns of atoms along c are held in step. The atoms are otherwise free. A barrier is its top over the starting state. That top wasn't tested for a second unstable direction, so a lower way may lie beside it. The polarisation is half the charge that a reversal moves along c, by Berry phases. Those phases, and the images' and the reversed state's energies, are at (¼, ¼, ¼). The steepest slope is the field along c at which the band's own path would run downhill throughout. Nothing is relaxed in a field, so it only estimates the intrinsic coercive field. Real films switch by nuclei and moving walls, at lower fields. The free path holds no atoms, and its barrier depends on the cell's size. It was searched with PET-MAD, on which its way between the saddles rests. The other methods have only the saddle that is highest in the main one.", "known_errors": ["The checks against measurements give mean differences, for r²SCAN+rVV10 unless another method is named. Our marks were set beforehand. A value's is in brackets, and changes between compositions or stresses have to be within 50% of their size, with 80% going the right way.", "The polarisation, against the remanent one of AlScN, AlBN, AlYN, AlGdN, GaScN and ZnMgO films: 7% off on 15 values (mark 10%); the changes are 37% off; 6 of 6 go the right way. This met our marks.", "The steepest slope of a uniform reversal's energy against its polarisation, in stress-free cells, against alloy films' coercive fields: 4.0 times as large on 9 values (mark 50%). This missed our marks. In clamped AlScN it's 6 times. Films switch by nuclei and moving walls.", "That slope's relative changes, against those of coercive fields: the changes are 39% off; 12 of 14 go the right way. This met our marks.", "Barriers have no measured values. Other dopants weren't checked, nor the effects of vacancies.", "VASP's r²SCAN+rVV10 differs by 1% on 6 barriers (of 228 meV per formula unit on average).", "In undoped crystals, on 24 barriers (of 409 meV per formula unit on average), the differences from the RPA are 3% for r²SCAN+rVV10, 4% for r²SCAN, 8% for PBEsol, 4% for LDA and 2% for HSE06.", "The free path is searched twice, the second time harder, and the lower sound one is kept. ", "Our DFT code warns that the Berry phases' mesh is coarse, but 2×2×4 k-points changed 7 polarisations by 0.2% at most.", "Another quasi-random arrangement of the dopants changed 12 uniform barriers by 4% on average, and 19 meV per formula unit at most."], "starting_state": {"r²SCAN+rVV10": {"a_A": 3.244, "c_A": 5.114, "c_over_a": 1.577, "mean_u": 0.3856, "least_and_most_buckling_of_a_column_A": [0.19, 0.75], "volume_per_cation_site_A3": 23.3, "by_element": {"Al": {"coordination": 3.9, "bond_A": 1.904, "bader_charge_e": 2.49}, "Ca": {"coordination": 4.0, "bond_A": 2.254, "bader_charge_e": 1.43}, "Ta": {"coordination": 3.9, "bond_A": 1.949, "bader_charge_e": 2.47}, "N": {"coordination": 3.5, "bond_A": 1.923, "bader_charge_e": -2.31}}}, "gap_eV": {"r²SCAN+rVV10": 2.0, "HSE06": 2.81}}, "uniform_reversal": {"by the layered hexagonal structure": {"motion": "Each buckled layer flattens, and buckles the other way.", "barrier_meV_per_formula_unit": {"r²SCAN+rVV10": 205.3, "r²SCAN": 215.8, "PBEsol": 161.1, "LDA": 154.3, "HSE06": 205.7}, "polarisation_uC_per_cm2": {"r²SCAN+rVV10": 122.5, "r²SCAN": 122.4, "PBEsol": 121.4, "LDA": 122.9}, "steepest_slope_as_a_field_there_and_back_MV_per_cm": {"r²SCAN+rVV10": [25.4, 22.8], "r²SCAN": [27.0, 24.7], "PBEsol": [20.8, 18.5], "LDA": [20.5, 18.0]}, "reversed_state's_energy_meV_per_formula_unit": {"r²SCAN+rVV10": 19.9, "r²SCAN": 19.7, "PBEsol": 18.9, "LDA": 19.4}, "r²SCAN+rVV10": {"anions'_mean_travel_against_the_cations_A": 1.173, "effective_charge_of_an_anion_over_that_travel_e": -3.04, "images": {"charge_switched_uC_per_cm2": [0.0, 6.6, 16.4, 31.1, 53.0, 83.9, 127.0, 164.8, 193.5, 214.3, 228.7, 238.4, 245.1], "energy_meV_per_formula_unit": [0.0, 11.6, 45.8, 98.6, 156.2, 195.8, 205.0, 195.5, 158.8, 108.0, 61.8, 31.1, 19.9], "largest_force_left_eV_per_A": 0.05}}, "top": {"r²SCAN+rVV10": {"a_A": 3.437, "c_A": 4.308, "c_over_a": 1.253, "mean_u": 0.5048, "least_and_most_buckling_of_a_column_A": [-0.03, 0.0], "volume_per_cation_site_A3": 22.04, "by_element": {"Al": {"coordination": 4.4, "bond_A": 1.97, "bader_charge_e": 2.5}, "Ca": {"coordination": 4.8, "bond_A": 2.23, "bader_charge_e": 1.39}, "Ta": {"coordination": 4.6, "bond_A": 2.016, "bader_charge_e": 2.53}, "N": {"coordination": 4.2, "bond_A": 1.995, "bader_charge_e": -2.32}}}, "gap_eV": {"r²SCAN+rVV10": 1.25, "HSE06": 1.97}}}}, "lowest_free_path_found": {"search": "PET-MAD relaxed 10 paths, towards 1 reversed state. The one that was kept, by its r²SCAN+rVV10 top, began as the route by the layered hexagonal structure, taken by single columns. It has 21 high summits in PET-MAD, of which r²SCAN+rVV10 refined 1.", "barrier_meV_per_formula_unit": {"r²SCAN+rVV10": 70.7, "r²SCAN": 67.8, "PBEsol": 67.6, "LDA": 70.3, "HSE06": 68.1}, "r²SCAN+rVV10": {"barrier_eV_per_cell": 3.39, "barrier_over_the_lowest_uniform_one": 0.34, "columns_at_the_top": {"under a fifth of the way": 12, "on their way": 1, "over four fifths of the way": 11}}, "top": {"r²SCAN+rVV10": {"a_A": 3.247, "c_A": 5.184, "c_over_a": 1.597, "mean_u": 0.496, "least_and_most_buckling_of_a_column_A": [-0.73, 0.77], "volume_per_cation_site_A3": 23.66, "by_element": {"Al": {"coordination": 3.9, "bond_A": 1.903, "bader_charge_e": 2.49}, "Ca": {"coordination": 4.1, "bond_A": 2.262, "bader_charge_e": 1.43}, "Ta": {"coordination": 3.9, "bond_A": 1.946, "bader_charge_e": 2.49}, "N": {"coordination": 3.5, "bond_A": 1.92, "bader_charge_e": -2.31}}}, "gap_eV": {"r²SCAN+rVV10": 2.29, "HSE06": 3.11}}}, "changes": {"from": "AlN, stress-free", "the barrier to uniform reversal by the layered hexagonal structure, in meV per formula unit": {"r²SCAN+rVV10": -20.9, "r²SCAN": -19.0, "PBEsol": -33.4, "LDA": -39.8, "HSE06": -17.9, "methods_agree_on_the_sign": "yes"}, "the barrier on the lowest free path found, in meV per formula unit": {"r²SCAN+rVV10": -24.3, "r²SCAN": -23.6, "PBEsol": -24.9, "LDA": -25.7, "HSE06": -23.9, "methods_agree_on_the_sign": "yes"}, "the polarisation that reverses by the layered hexagonal structure, in μC/cm²": {"r²SCAN+rVV10": -12.5, "r²SCAN": -12.3, "PBEsol": -12.4, "LDA": -13.1, "methods_agree_on_the_sign": "yes"}}, "r²SCAN+rVV10_structure_at_the_top_by_the_layered_hexagonal_structure": {"cell_A": [[10.311, 0.0, 0.0], [0.0, 11.906, 0.0], [0.0, 0.0, 8.616]], "fractional_positions": {"Al": "0.9954 0.0076 0.9693; 0.1526 0.2566 0.9766; 0.9975 0.1621 0.2236; 0.1540 0.4156 0.2230; 0.9969 0.0005 0.4707; 0.1521 0.2525 0.4611; 0.9943 0.1680 0.7155; 0.1457 0.4160 0.7187; 0.9929 0.4979 0.9715; 0.9969 0.6619 0.2200; 0.1635 0.9301 0.2118; 0.9924 0.4992 0.4692; 0.1507 0.7557 0.4731; 0.9906 0.6585 0.7207; 0.1552 0.9289 0.7272; 0.3294 0.1770 0.2141; 0.5095 0.4162 0.2230; 0.5119 0.2456 0.4622; 0.3284 0.4970 0.9754; 0.5073 0.7412 0.9540; 0.5029 0.9204 0.2176; 0.5089 0.7515 0.4866; 0.5152 0.9152 0.7201; 0.8395 0.2494 0.9680; 0.6748 0.1574 0.2194; 0.6745 0.9945 0.4709; 0.8333 0.2433 0.4720; 0.6778 0.1585 0.7183; 0.8384 0.4141 0.7183; 0.6739 0.5066 0.9548; 0.8374 0.7505 0.9581; 0.8426 0.9168 0.2248; 0.6783 0.4986 0.4872; 0.8415 0.7547 0.4812; 0.6791 0.6686 0.7157; 0.8403 0.9178 0.7159", "Ca": "0.1474 0.7563 0.9718; 0.3402 0.0043 0.9706; 0.5120 0.2570 0.9750; 0.3344 0.9988 0.4685; 0.5047 0.4155 0.7210; 0.3314 0.4764 0.4721; 0.6781 0.9915 0.9707; 0.8305 0.4088 0.2217", "Ta": "0.3266 0.1750 0.7191; 0.3304 0.6672 0.2252; 0.3254 0.6670 0.7188; 0.6713 0.6733 0.2256", "N": "0.0012 0.0026 0.2255; 0.1578 0.2517 0.2204; 0.0011 0.1619 0.4748; 0.1363 0.4072 0.4705; 0.9933 0.0060 0.7192; 0.1509 0.2577 0.7224; 0.9978 0.1701 0.9692; 0.1593 0.4201 0.9758; 0.0121 0.5099 0.2231; 0.1642 0.7498 0.2349; 0.9966 0.6647 0.4770; 0.1435 0.9089 0.4782; 0.9960 0.5011 0.7226; 0.1599 0.7481 0.7108; 0.9728 0.6523 0.9695; 0.1487 0.9343 0.9664; 0.3368 0.0062 0.2211; 0.5032 0.2453 0.2358; 0.3248 0.1989 0.4750; 0.5332 0.4083 0.4528; 0.3265 0.0109 0.7187; 0.5064 0.2247 0.7058; 0.3128 0.1908 0.9647; 0.5034 0.4461 0.9933; 0.3236 0.5025 0.2170; 0.4989 0.7539 0.2285; 0.3358 0.6807 0.4736; 0.5215 0.9030 0.4876; 0.3026 0.5084 0.7373; 0.5074 0.7366 0.7185; 0.3468 0.6626 0.9752; 0.5028 0.8894 0.9580; 0.6687 0.9906 0.2395; 0.8362 0.2263 0.2332; 0.6711 0.1586 0.4732; 0.8340 0.4168 0.4881; 0.6786 0.9945 0.7062; 0.8349 0.2490 0.7101; 0.6927 0.1704 0.9703; 0.8323 0.4133 0.9557; 0.6554 0.5182 0.2226; 0.8419 0.7490 0.2306; 0.6719 0.6698 0.4740; 0.8403 0.9133 0.4672; 0.6888 0.5146 0.7238; 0.8354 0.7531 0.7153; 0.6726 0.6724 0.9729; 0.8620 0.9009 0.9788"}}, "run_times": ["one route's r²SCAN+rVV10 relaxations and elastic bands in our DFT code, with starts and steps from PET-MAD (96 atoms): 1,094 s on 8 vCPUs (Intel Xeon).", "a search for paths with PET-MAD, and its r²SCAN+rVV10 saddles in our DFT code, 2 runs (96 atoms): 3,118 to 5,060 s each on 16 vCPUs (AMD EPYC, Intel Xeon).", "r²SCAN+rVV10 single points in our DFT code, with a search for lower electronic states and Bader charges (96 atoms): 936 s on 8 vCPUs (AMD EPYC).", "the phases, bands and saddle relaxed again in r²SCAN, in our DFT code, with steps from PET-MAD (96 atoms): 1,538 s on 8 vCPUs (Intel Xeon).", "r²SCAN single points in our DFT code, with a search for lower electronic states (96 atoms): 1,683 s on 8 vCPUs (Intel Xeon).", "the phases, bands and saddle relaxed again in PBEsol, in our DFT code, with steps from PET-MAD (96 atoms): 560 s on 8 vCPUs (Intel Xeon).", "PBEsol single points in our DFT code, with a search for lower electronic states (96 atoms): 165 s on 8 vCPUs (Intel Xeon).", "the phases, bands and saddle relaxed again in LDA, in our DFT code, with steps from PET-MAD (96 atoms): 462 s on 8 vCPUs (Intel Xeon).", "LDA single points in our DFT code, with a search for lower electronic states (96 atoms): 359 s on 8 vCPUs (Intel Xeon).", "HSE06 single points in our DFT code, with a search for lower electronic states (96 atoms): 7,768 s on 16 vCPUs (Intel Xeon).", "r²SCAN+rVV10 single points in our DFT code, with a search for lower electronic states and Berry phases (96 atoms): 554 s on 8 vCPUs (Intel Xeon).", "r²SCAN single points in our DFT code, with a search for lower electronic states and Berry phases (96 atoms): 1,079 s on 8 vCPUs (Intel Xeon).", "PBEsol single points in our DFT code, with a search for lower electronic states and Berry phases (96 atoms): 360 s on 8 vCPUs (Intel Xeon).", "LDA single points in our DFT code, with a search for lower electronic states and Berry phases (96 atoms): 103 s on 8 vCPUs (Intel Xeon)."]}